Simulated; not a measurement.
{"formula": "LiBr", "space_group": "P6_3mc", "property": "dielectric response", "method": {"name": "r²SCAN perturbation theory, at 0 K", "program": "dft", "known_error": "In our tests against measurements, in r²SCAN, electronic permittivities of main-group and closed-shell compounds were typically 4% too high (65 crystals), and static ones under 20 were 4% off (85, mostly measured at room temperature)."}, "notes": ["The indices and the reflectance, at normal incidence, hold well below the gap and above the vibrations, and the polarisability is by Clausius and Mossotti's relation. A single permittivity is a mean over directions, and the single index and the reflectance follow from the mean electronic permittivity. The principal indices are listed lowest first, and the birefringence is their spread.", "Tensors have x along a and y in the plane of a and b, and a Born tensor is that of the atom at its site's listed position, with a row for each direction of the field.", "The listed frequencies are harmonic, at Γ and transverse, with each degenerate set given once. Stability away from Γ wasn't calculated.", "The static permittivity is for a cell that keeps its shape, so it leaves out any part from a piezoelectric strain.", "The remaining notes are on the crystal's structure and ground state.", "The gap of a halide in r²SCAN is typically 25 to 35% too narrow, by our tests."], "values": {"static_permittivity": 4.65, "electronic_permittivity": 2.65, "ionic_permittivity": 1.99, "refractive_index": 1.63, "principal_refractive_indices": [1.626, 1.626, 1.634], "birefringence": 0.009, "reflectance_below_the_gap": 0.057, "electronic_polarisability_Å3_per_formula_unit": 4.25, "static_permittivity_tensor": [[4.55, 0, 0], [0, 4.55, 0], [0, 0, 4.84]], "electronic_permittivity_tensor": [[2.64, 0, 0], [0, 2.64, 0], [0, 0, 2.67]], "born_charges_e": [{"site": "Li", "mean": 1.03, "tensor": [[1.02, 0, 0], [0, 1.02, 0], [0, 0, 1.04]]}, {"site": "Br", "mean": -1.03, "tensor": [[-1.02, 0, 0], [0, -1.02, 0], [0, 0, -1.04]]}], "infrared_active_frequencies_cm-1": [278, 290], "permittivity_that_each_adds": [0.72, 1.27], "other_optical_frequencies_cm-1": [46, 116, 286, 340], "highest_polar_longitudinal_frequency_cm-1": 381}, "measured": ["Measured on LiBr (phase not stated): electronic permittivity 3.17 (4 K).", "Measured on LiBr (Fm-3m): electronic permittivity 3.2 (square of refractive index).", "Measured on LiBr (Fm-3m): highest zone-centre phonon 170 cm⁻¹ (film, far-infrared transmission).", "Measured on LiBr (NaCl type, Fm-3m): refractive index 1.784 (at 589 nm, 291 K).", "Measured on LiBr (cubic, Fm-3m): refractive index 1.778 (single crystal, at 1000 nm, 298 K).", "Measured on LiBr (NaCl type, Fm-3m): static permittivity 13.2 (infrared reflectivity oscillator fit).", "Measured on LiBr (Fm-3m): static permittivity 13.23 (293 K).", "Measured on LiBr (NaCl structure, Fm-3m): static permittivity 13.54 (350 K).", "Measured on LiBr (Fm-3m): zone-centre LO phonon 324 cm⁻¹.", "Measured on LiBr (NaCl type, Fm-3m): zone-centre LO phonon 325 cm⁻¹ (infrared reflectivity oscillator fit)."], "structure": {"cell": {"a": 4.157, "c": 6.688}, "sites": [["Li", "2b", "1/3", "2/3", 0], ["Br", "2b", "1/3", "2/3", 0.3794]], "relaxed_in": "r²SCAN", "starting_structure": "a calculated one from the Materials Cloud three-dimensional crystals database, as copied in the data set Massive Atomic Diversity"}, "ground_state": {"method": "r²SCAN", "program": "dft", "energy_above_hull_meV_per_atom": 0, "magnetic_order": "none"}, "notes_on_the_results": {"notes": ["Of the 1.99 that the ions add to the mean permittivity, 1.27 comes from the vibration at 290 cm⁻¹ (kinetic energy 92% Li) and 0.72 from that at 278 cm⁻¹ (92% Li). The polar vibrations' mean frequency, weighted by what each adds and taken over inverse squares, is 285 cm⁻¹.", "The lowest optical vibration's kinetic energy is 93% Br, and the highest one's 100% Li."]}, "run_times": {"this_property": ["r²SCAN DFPT Γ-point phonons, permittivity and Born charges with their ground state (4 atoms, 144 k-points, further k-points of its own for the field's response): 9 s on 4 vCPUs (AMD EPYC)."]}}